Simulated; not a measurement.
{"formula": "Nb2MnRu3", "space_group": "P6_3/mmc", "property": "relaxed structure and formation energy", "method": {"name": "r²SCAN", "program": "dft", "known_error": "On magnetic metals in our tests, it missed measured formation enthalpies by 0.08 eV per atom and volumes by 2% on average. Its competing phases and elements may have used any of our builds. Put on one zero, their energies agreed within 0.13 meV per atom in nine of ten, but about one magnetic run in fifty ended in another state."}, "notes": ["A learned potential took the relaxation's first steps, and DFT finished it. No distortion of lower symmetry was looked for, except any that an order of spins or orbitals brings, so the crystal may be unstable against one.", "The hull is built from a list of measured and predicted phases of these elements, in the same method. Most of those were relaxed by a learned potential and then loosely by DFT, which in a few left the potential's cell as it was.", "In our tests the cohesive energies of 22 transition metals missed by 0.4 eV per atom on average, and a compound carries its elements' errors in proportion.", "The states at the Fermi level are averaged over about 0.1 eV.", "The formation energy is relative to bcc Nb, antiferromagnetic δ-Mn (lower in r²SCAN than its usual form) and hcp Ru.", "Our list of phases has no other structure of this formula, so none was compared.", "r²SCAN can give a metal moments that are too large, or that the real one lacks, and can choose the wrong order."], "caution": "Some of these results are doubtful; see the notes after them.", "values": {"formation_energy_eV_per_atom": -0.13, "energy_above_hull_meV_per_atom": 181, "cohesive_energy_eV_per_atom": 5.96, "band_gap_eV": 0.0, "states_at_fermi_level_per_eV_per_atom": 1.03, "unenhanced_sommerfeld_coefficient_mJ_per_K2_per_mol_of_atoms": 2.43, "density_g_per_cm3": 9.97, "volume_Å3_per_atom": 15.1, "magnetic_order": "antiferromagnetic", "kind_of_order_is_decided_in_this_method": true, "net_moment_μB_per_formula_unit": 0.0, "dimensions_of_bonding": 3, "is_polar": false, "nearest_neighbours_Å": {"Mn–Ru": 2.49, "Nb–Ru": 2.87}, "neighbours": {"Nb": "9 Ru (3 at 2.87 and 6 at 2.96 Å), 4 Nb (1 at 2.94 and 3 at 3.14 Å) and 3 Mn at 3.02 Å", "Mn": "6 Ru at 2.49 Å and 6 Nb at 3.02 Å [icosahedron]", "Ru": "2 Mn at 2.49 Å, 4 Ru (2 at 2.50 and 2 at 2.65 Å) and 6 Nb (2 at 2.87 and 4 at 2.96 Å) [icosahedron]"}, "shortest_distances_of_other_pairs_Å": {"Mn–Mn": 3.94}, "lowest_mixture_of_other_formulas": [{"formula": "NbMnRu2", "space_group": "Fm-3m", "share_of_atoms": 0.667, "formation_energy_eV_per_atom": -0.312, "structure_is_from": "the Materials Project"}, {"formula": "NbRu", "space_group": "Immm", "share_of_atoms": 0.333, "formation_energy_eV_per_atom": -0.309, "structure_is_by_analogy": true}], "energy_above_that_mixture_meV_per_atom": 181}, "structure": {"cell": {"a": 5.152, "c": 7.885}, "sites": [["Nb", "4f", "1/3", "2/3", 0.0638], ["Mn", "2a", 0, 0, 0], ["Ru", "6h", 0.8287, 0.6574, 0.25]], "relaxed_in": "r²SCAN", "before_relaxation": {"source": "a calculated one from the Open Quantum Materials Database", "space_group": "P6_3/mmc", "cell": {"a": 5.142, "c": 7.927}, "sites": [["Nb", "4f", "1/3", "2/3", 0.0635], ["Mn", "2a", 0, 0, 0], ["Ru", "6h", 0.8295, 0.659, 0.25]]}}, "notes_on_the_results": {"notes": ["A non-collinear magnetic order, of which none was calculated, is likely to be lower."]}, "run_times": {"relaxation_and_ground_state": ["The learned potential PET-OMat, first guess at the structure, which DFT may not use (12 atoms): 7 s on 4 vCPUs (AMD EPYC).", "r²SCAN single point, 7 runs (12 atoms): from 11 s (75 k-points, spin-polarised) to 55 s (294 k-points, spin-polarised, light settings) on 4 vCPUs (Intel Xeon), summing to 3.1 min.", "r²SCAN single point, 10 runs (spin-polarised): from 16 s (24 atoms, 120 k-points, light settings) to 2.6 min (24 atoms, 400 k-points) on 16 vCPUs (Intel Xeon), summing to 10 min.", "r²SCAN relaxation, 6 runs (spin-polarised): from 13 s (12 atoms, 320 k-points, 5 steps) to 95 s (24 atoms, 120 k-points, 6 steps) on 16 vCPUs, summing to 5.3 min.", "r²SCAN single point (12 atoms, 245 k-points, spin-polarised, light settings): 57 s on 4 vCPUs (Intel Xeon).", "r²SCAN single point with band energies (24 atoms, 400 k-points, bands at 135 k-points, spin-polarised): 2.9 min on 16 vCPUs (Intel Xeon).", "Together these used 5.2 vCPU-hours."]}}